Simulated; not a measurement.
{"material": "amorphous SiO₂/largely crystalline HfO₂ with an oxide layer of 50% Ge and 50% Pm", "family": "dipole layers between amorphous silica and largely crystalline hafnia", "design": {"dopant": "Pm", "codopant": "Ge", "share": 50}, "added_cations_1e14_per_cm2": {"Ge": 3.63, "Pm": 3.63}, "method": "Learned potentials made this structure. NEP89 quenched the two films, and PET-MAD relaxed them, and then, with every mass set to 25 u, melted the middle of the stack at 5000 K, held it at 3200 K for 4.5 ps, cooled it to 1400 K in 9 ps and then to 100 K, and relaxed it. r²SCAN in our DFT code at 500 eV (PAW, Γ point, dipole correction) then relaxed it for up to 12 steps, towards 0.12 eV/Å. Atoms tagged 0 stayed where the potentials put them, and those tagged 2 moved as one body. The undoped stacks' and crystalline oxides' values were calculated beforehand in our DFT code, with the same PAW files. A threshold shift is the vacuum step of a blank, which is the same stack with a layer of HfO₂, less this stack's. The learned potential is poor for open 4f shells, so it melted La in place of Pm, and only the DFT relaxation tells the two apart. There Pm is trivalent, with its 4f electrons held in the core, so their levels are left out of the gap.", "check_against_measurements": {"summary": "This method missed its check against measured shifts twice. At first, against the stack with no layer, only three of La, Al, Y, Mg and Sc had the right sign, where four were asked. The blank was brought in after that, and Ti, Ta, Sr and three lanthanides were tried, the last with Y standing in for them in the melt. Differences between layers were then 0.32 V off (root mean square), where 0.25 was allowed and predicting no change gives 0.44. Against the blank, ten of the 11 shifts were too negative, and two of the three measured as positive weren't reproduced. The most negative shift was about twice the largest reported for it, and for the four new elements with negative measured shifts, differences were no better than predicting none. So the check supports a large change's direction, and not its size. Most measured doses are unknown, and two values are inferred from abstracts. The other elements, and the gap, thickness and energy, are unchecked.", "properties": {"threshold shift": {"bar": "missed, with differences between layers 0.32 V off, where 0.25 was allowed and predicting no change gives 0.44, and two of three measured positive shifts not reproduced", "least_change_taken_as_resolved": "0.75 V"}}}, "limits": "There is no silicon channel, gate metal or fixed charge, and the layer was put at the interface by hand. The potentials have no explicit long-range electrostatics. PET-MAD's energies favour large dipoles more than r²SCAN's do, so it probably exaggerates differences between layers. The slab's free faces can set its gap. The melt's height is fixed by an assumed volume for each oxide, which the added thickness mostly repeats.", "caution": "Some of these results are doubtful; see the notes after them.", "zero_of_the_shifts": "The blank only adds HfO₂ to HfO₂, which should shift nothing, yet its vacuum step lies 0.26 ± 0.05 V from that of the stack with no layer, for an unknown cause. So the zero of these shifts is unsure by about that much, and those from the blank were mostly more negative than the measured ones. This layer's mean shift is negative from the blank and positive from the stack with no layer, so the calculation doesn't show which way it moves a threshold.", "cells": 126, "threshold_shift_V": {"mean": -0.233, "standard_error": 0.072}, "added_thickness_angstrom": {"mean": 2.651, "standard_error": 0.025}, "slab_gap_r2SCAN_plus_HSE06_opening_eV": {"mean": 4.942, "standard_error": 0.051}, "energy_per_cation_from_crystalline_oxide_eV": {"mean": -0.118, "standard_error": 0.027}, "single_cells_shifts_V": [-0.11, -0.05, -0.62, -0.69, -0.47, 1.4, -0.59, -1.19, -0.86, 0.2, -0.0, 0.18, -0.53, 0.58, -0.14, -0.17, -1.37, 0.6, 0.16, 0.15, -1.25, -0.37, -0.49, 0.35, -0.52, -0.12, -1.06, -0.72, -0.41, -0.05, 0.4, -1.53, -0.65, 0.91, 1.6, -1.2, -0.19, -0.21, -0.32, -2.56, 0.38, 0.96, 1.01, 0.46, -1.32, -0.94, -1.1, 1.78, -0.5, -1.22, 0.63, -1.07, -0.79, -0.3, 1.85, 0.07, -2.02, -0.58, -0.95, 0.66, 0.82, -0.63, -1.37, -0.85, -1.58, 0.71, 0.36, -0.82, 0.69, -0.89, 0.75, 0.11, 0.88, -0.74, -1.21, -0.24, 0.4, -1.1, 0.32, -0.11, -0.37, 0.47, -1.1, 1.24, -0.5, -0.05, -0.1, -1.08, -0.76, 0.16, -0.84, -0.66, 1.22, -0.62, -0.02, -1.03, -0.7, 0.16, 0.04, -0.95, -0.55, -0.61, -0.42, -0.19, 0.08, -1.2, -0.78, -1.29, -1.06, -0.51, -0.09, 0.68, 1.02, 0.12, 0.38, -0.53, -0.43, -1.13, -0.36, 0.24, 1.07, 1.33, -0.23, -0.71, -0.02, 0.7], "report": "Means over 126 cells, each ± its standard error. Learned potentials melted, quenched and relaxed them, and r²SCAN relaxed their middles further.\nLeft out: 1 because an atom of the melt reached an outer face; 1 because the gap was under 0.2 eV.\nThreshold shift from the blank: −0.23 ± 0.07 V. Single cells scatter by 0.80 V, with quartiles of −0.79, −0.31 and +0.30 V.\nThat is a dipole of −0.09 ± 0.03 D for each added cation, counted positive where the hafnia's side is positive.\nFrom the stack with no layer, the shift would be +0.04 ± 0.07 V. The check against measurements didn't settle which zero is better. The two zeros give opposite signs here.\nFormal ionic charges on the same atoms, with no electronic screening, would give −0.47 ± 0.27 V from the blank.\nIn 4 of the cells, HSE06 at fixed atoms moves the shift by −0.03 ± 0.01 V. That isn't included.\nNo measured shift was compared for Ge.\nNo measured shift was compared for Pm.\nGe: effective coordination number 4.1, with Ge–O bonds of 1.77 Å. Of its oxygens, 27% also bind Si and 51% Hf. Its depths have a standard deviation of 1.7 Å.\nPm: effective coordination number 5.2, with Pm–O bonds of 2.36 Å. Of its oxygens, 38% also bind Si and 55% Hf. Its depths have a standard deviation of 1.8 Å.\nAgainst the stack with no layer, Si–O–Si bridges change by −1.4 ± 0.2 a cell, and oxygens on just one Si by +3.0 ± 0.4. Against the blank, whose HfO₂ itself opens about two bridges, they change by +0.6 ± 0.2 and −1.1 ± 0.4.\nThickness added to the stack with no layer: +2.65 ± 0.03 Å. The melt was held 2.71 Å taller, by an assumed 37.4 Å³ for each added cation with its oxygen, so this thickness mostly repeats an input.\nGap of the whole slab: 4.94 ± 0.05 eV, against 5.10 in the blank. It is r²SCAN's mean of 3.85 eV, plus the 1.09 eV that HSE06 adds in 4 of the cells.\nIn r²SCAN the highest filled state lies 95% on O, with 29% in the two unmelted outer layers. In r²SCAN the lowest empty state lies 51% on O, 31% on Hf, 10% on Ge, with 36% in the two unmelted outer layers. A state's shares are as our DFT code divides it among the atoms, and another division would give other shares.\nEnergy to take in a cation from GeO₂ (space group 136, relaxed in r²SCAN in VASP) and Pm₂O₃ (space group 206, relaxed in r²SCAN in VASP): −0.12 ± 0.03 eV. It includes what the fast quench leaves in the glass.\nThe learned potential is poor for open 4f shells, so it melted La in place of Pm, and only the DFT relaxation tells the two apart. There Pm is trivalent, with its 4f electrons held in the core, so their levels are left out of the gap.\nr²SCAN's root mean square force on the melted atoms was 0.32 eV/Å before it relaxed them. The largest force left in a cell has a median of 0.11 eV/Å, and is at most 2.05.", "notes_on_the_results": {"known_limit": "Where our DFT code holds a lanthanide's 4f shell in the core, it uses pslibrary's PAW files with an added f projector. That projector was set by agreement with VASP, so a repeat in VASP isn't wholly independent. "}, "run_times": ["melt and quench of 2 cells with the learned potential PET-MAD, 64 runs (166 atoms): 2,229 to 7,440 s each on 4 vCPUs (AMD EPYC, Intel Xeon).", "r²SCAN relaxation in our DFT code, 127 runs (166 atoms): 146 to 2,264 s each on 16 vCPUs (AMD EPYC, Intel Xeon).", "HSE06 single point in our DFT code, 4 runs (166 atoms): 524 to 1,050 s each on 16 vCPUs (AMD EPYC, Intel Xeon)."]}